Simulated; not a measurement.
{"formula": "KScCl2F2", "space_group": "P4/mmm", "property": "relaxed structure and formation energy", "method": {"name": "r²SCAN", "program": "dft", "known_error": "On oxides and halides in our tests, it missed measured formation enthalpies by 0.07 eV per atom and volumes by 1% on average. Its competing phases and elements may have used any of our builds. Put on one zero, their energies agreed within 0.13 meV per atom in nine of ten, but about one magnetic run in fifty ended in another state."}, "notes": ["A learned potential took the relaxation's first steps, and DFT finished it. No distortion of lower symmetry was looked for, except any that an order of spins or orbitals brings, so the crystal may be unstable against one.", "The hull is built from a list of measured and predicted phases of these elements, in the same method. Most of those were relaxed by a learned potential and then loosely by DFT, which in a few left the potential's cell as it was.", "In our tests the cohesive energies of 22 transition metals missed by 0.4 eV per atom on average, and a compound carries its elements' errors in proportion.", "The formation energy is relative to bcc K, hcp Sc (ferromagnetic in r²SCAN, unlike the real metal; the moments lower that metal by about 40 meV per Sc atom), Cl₂ molecules and F₂ molecules.", "Our list of phases has no other structure of this formula, so none was compared.", "The gap of a halide in r²SCAN is typically 25 to 35% too narrow, by our tests."], "values": {"formation_energy_eV_per_atom": -3.207, "energy_above_hull_meV_per_atom": 5, "cohesive_energy_eV_per_atom": 4.75, "band_gap_eV": 4.82, "gap_is_direct": false, "least_direct_gap_eV": 4.89, "density_g_per_cm3": 2.37, "volume_Å3_per_atom": 22.51, "magnetic_order": "none", "dimensions_of_bonding": 3, "is_polar": false, "nearest_neighbours_Å": {"Sc–F": 2.01, "Sc–Cl": 2.5, "K–Cl": 3.3}, "neighbours": {"K": "8 Cl at 3.30 Å [KCl₈ cube]", "Sc": "4 F at 2.01 Å and 2 Cl at 2.50 Å [ScF₄Cl₂ octahedron]", "Cl": "1 Sc at 2.50 Å and 4 K at 3.30 Å", "F": "2 Sc at 2.01 Å (180° apart)"}, "lowest_mixture_of_other_formulas": [{"formula": "K3ScCl6", "space_group": "P2_1/c", "share_of_atoms": 0.556, "formation_energy_eV_per_atom": -2.378, "structure_is_from": "the Materials Project"}, {"formula": "ScF3", "space_group": "Pm-3m", "share_of_atoms": 0.444, "formation_energy_eV_per_atom": -4.256, "structure_is_from": "the Materials Project"}], "energy_above_that_mixture_meV_per_atom": 5}, "structure": {"cell": {"a": 4.02, "c": 8.36}, "sites": [["K", "1a", 0, 0, 0], ["Sc", "1d", 0.5, 0.5, 0.5], ["Cl", "2h", 0.5, 0.5, 0.2011], ["F", "2e", 0, 0.5, 0.5]], "relaxed_in": "r²SCAN", "before_relaxation": {"source": "a calculated one, made by putting other elements into a structure from the Materials Project or the Crystallography Open Database and relaxing it with the learned potential PET-OMat", "space_group": "P4/mmm", "cell": {"a": 4.069, "c": 8.404}, "sites": [["K", "1a", 0, 0, 0], ["Sc", "1d", 0.5, 0.5, 0.5], ["Cl", "2h", 0.5, 0.5, 0.2014], ["F", "2e", 0, 0.5, 0.5]]}}, "notes_on_the_results": {"notes": ["Through its 2 Cl and 4 F, Sc shares corners with 4 Sc (Sc–F–Sc 180°). That count leaves out K.", "No moments survive from a start with parallel spins.", "The band gap is indirect, from R to Γ. The least direct gap lies at R."]}, "run_times": {"relaxation_and_ground_state": ["r²SCAN single point, 2 runs (6 atoms): 8 s (294 k-points) and 11 s (64 k-points, spin-polarised) on 4 vCPUs (Intel Xeon).", "r²SCAN relaxation (6 atoms, 64 k-points, 4 steps): 5 s on 4 vCPUs (AMD EPYC).", "r²SCAN single point with band energies, 2 runs (6 atoms, 64 k-points): 5 s (bands at 64 k-points) and 8 s (bands at 24 k-points) on 4 vCPUs.", "Together these used 2.5 vCPU-minutes."]}}